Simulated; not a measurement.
{"formula": "Sr8Sb5S", "space_group": "I-4", "property": "plasma frequency and Fermi velocity", "method": {"name": "r²SCAN+rVV10", "program": "The DFT code and BoltzTraP2 26.3.1", "known_error": "In our tests on 28 metals, its plasma frequencies missed the measured ones by 13% in the median and were mostly too high, most of all in the magnets Fe and FeSn, at 1.7 and 2.6 times the measured."}, "notes": ["BoltzTraP2 interpolated the bands from 75 irreducible k-points. The sums over the Fermi surface are at 300 K, without spin–orbit coupling. The plasma frequency is Drude's, unscreened. All electrons are taken to have one mean free path λ, which isn't calculated. Correlations that make electrons heavier are left out."], "values": {"plasma_frequency_eV": 1.42, "rms_fermi_velocity_1e5_m_per_s": 2.21, "resistivity_times_mean_free_path_1e-16_ohm_m2": 58.0, "lowest_plasma_frequency_eV": 1.41, "highest_plasma_frequency_eV": 1.44, "resistivity_times_mean_free_path_along_best_axis_1e-16_ohm_m2": 57.3, "resistivity_times_mean_free_path_along_worst_axis_1e-16_ohm_m2": 59.5}, "structure": {"cell": {"a": 9.783, "c": 9.93}, "sites": [["Sr", "8g", 0.0659, 0.1913, 0.2981], ["Sr", "8g", 0.0763, 0.323, 0.9426], ["Sb", "2a", 0, 0, 0], ["Sb", "8g", 0.1266, 0.2514, 0.6212], ["S", "2c", 0, 0.5, 0.25]], "relaxed_in": "r²SCAN+rVV10", "starting_structure": "a calculated one from the Alexandria database"}, "ground_state": {"method": "r²SCAN+rVV10", "program": "dft", "energy_above_hull_meV_per_atom": 41, "magnetic_order": "none"}, "notes_on_the_results": {"notes": ["The plasma frequency is 1.41 eV in the ab plane and 1.44 along c, with a root mean square of 1.42. On their own k-mesh, these sums have 0.53 states per eV and atom at the Fermi level.", "The resistivity times λ is 57.3 × 10⁻¹⁶ Ω m² in the ab plane and 59.5 along c, with a harmonic mean of 58.0.", "The remaining notes are on the crystal's structure and ground state.", "The ground state's Fermi level lies about 0.4 eV below a gap of about 1.5 eV, with 1 hole between them for every 14 atoms."]}, "run_times": {"this_property": ["r²SCAN+rVV10 single point with band energies, 3 runs (14 atoms, 96 k-points): from 12 s (bands at 32 k-points) to 59 s (bands at 320 k-points) on 16 vCPUs (AMD EPYC), summing to 93 s.", "BoltzTraP2, band interpolation and Boltzmann transport, 2 runs (14 atoms, 5 bands): 3 s (32 irreducible k-points) and 3 s (75 irreducible k-points) on 4 vCPUs (AMD EPYC).", "Together these used 25 vCPU-minutes."]}}